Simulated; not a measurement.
{"formula": "HfZr2AuN", "space_group": "P4/mmm", "property": "Mössbauer parameters", "of": {"nucleus": "197Au"}, "method": {"name": "r²SCAN", "program": "dft", "known_error": "Those of linear gold(I) were 11 to 38% too small, and those of square-planar gold(III) up to 1.9 mm/s off, most of all where the measured one is near zero."}, "notes": ["Spin–orbit coupling is left out, which can move the gradients at and beside Hf and Au. In our tests it moved some heavy elements' by next to nothing, and Bi's in Bi₂Se₃ by over half.", "The line was fitted to shifts from −1.47 to +2.45 mm/s, so one outside that range may be further off."], "structure": {"cell": {"a": 4.445, "c": 4.389}, "sites": [["Hf", "1a", 0, 0, 0], ["Zr", "2e", 0, 0.5, 0.5], ["Au", "1c", 0.5, 0.5, 0], ["N", "1b", 0, 0, 0.5]], "relaxed_in": "r²SCAN", "starting_structure": "a calculated one from the Alexandria database"}, "values": {"sites": {"Au": {"isomer_shift_mm_per_s": null, "quadrupole_splitting_mm_per_s": -0.39, "Vzz_1e21_V_per_m2": -3.7, "asymmetry": 0, "Vzz_axis": "along c"}}}, "ground_state": {"method": "r²SCAN", "program": "dft", "energy_above_hull_meV_per_atom": 91, "magnetic_order": "none"}, "notes_on_the_results": {"notes": ["The parameters are for atoms at rest. Velocities are for the γ ray of 77.3 keV. The splitting has the sign of eQVzz, for the ground level's tabulated quadrupole moment Q of +547 mb (Stone, IAEA, INDC(NDS)-0833, 2021).", "At Au the isomer shift comes out as +3.54 mm/s.", "By Löwdin's projections in the DFT code, Au's d orbitals hold 9.51 electrons, and dxy + dx²−y² − (dxz + dyz)/2 − dz² is −0.02, with z along the axis of Vzz. These counts move charge from anions to cations, so they compare only between sites with like neighbours, and to about 0.03 electron. A positive imbalance makes Vzz more positive, but uneven p orbitals, which aren't counted, often outweigh it.", "The isomer shift is against a source in Pt, from the density at the nucleus by a straight line that is fitted to the measured shifts of 12 sites. It misses those by nearly a fifth of their range, so the shift isn't given as a value."]}, "run_times": {"this_property": ["r²SCAN single point with electric field gradients (5 atoms, 4,212 k-points): 77 s on 4 vCPUs (Intel Xeon).", "r²SCAN single point with electric field gradients on a coarser k-mesh as a check (5 atoms, 1,960 k-points): 25 s on 4 vCPUs (Intel Xeon).", "r²SCAN single point (5 atoms, 1,008 k-points): 11 s on 4 vCPUs (AMD EPYC).", "Together these used 7.5 vCPU-minutes."]}}